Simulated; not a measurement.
{"formula": "Na2Mn3Br8", "space_group": "R-3m", "property": "Bader charges", "method": {"name": "r²SCAN+U+rVV10 (U = 1.7 eV on Mn), with Bader's analysis of the density", "program": "our DFT code", "known_error": "In our tests on over 100 crystals, our DFT code's and VASP's mean charges of an element differed by 0.01 e in the median, and by about 0.3 e at most, in perchlorates, where our DFT code's match a calculation with all the electrons."}, "notes": ["Sites are numbered by element in the order of the structure's list, and are given only where an element's atoms differ by 0.05 e or more.", "A Bader charge is not an oxidation state: in a salt it's usually smaller, and in an alloy it also counts how the atoms share the space.", "Our own script averages the atoms' charges, and gives any maximum of the density on a bond between two like atoms of a non-metal or metalloid to those atoms.", "The remaining notes are on the crystal's structure and ground state.", "In our tests on five chlorides and bromides, the gap in r²SCAN with a U was up to 1.5 eV too narrow.", "r²SCAN+U+rVV10 can choose the wrong magnetic order, or give one to a crystal that really has none."], "values": {"mean_charges_e": {"Na": 0.88, "Mn": 1.36, "Br": -0.73}, "charges_of_unlike_sites_e": {"Br1": -0.69, "Br2": -0.74}, "mean_basin_volumes_Å3": {"Na": 10.1, "Mn": 12.2, "Br": 37.1}}, "structure": {"cell": {"a": 7.788, "c": 20.719}, "sites": [["Na", "6c", 0, 0, 0.3379], ["Mn", "9d", 0.5, 0, 0.5], ["Br", "6c", 0, 0, 0.0932], ["Br", "18h", 0.1616, 0.8384, 0.2402]], "relaxed_in": "r²SCAN+U+rVV10 (U = 1.7 eV on Mn)", "starting_structure": "a calculated one, made by putting other elements into a structure from the Materials Project or the Crystallography Open Database and relaxing it with the learned potential PET-OMat"}, "ground_state": {"method": "r²SCAN+U+rVV10", "program": "our DFT code", "energy_above_hull_meV_per_atom": 21, "magnetic_order": "antiferromagnetic"}, "notes_on_the_results": {"notes": ["The basins leave out 3% of the cell, where the density is under 0.001 electrons per bohr³."]}, "run_times": {"this_property": ["Our DFT code, r²SCAN+U+rVV10 single point with Bader charges (26 atoms, 64 k-points, spin-polarised): 80 s on 16 vCPUs (Intel Xeon)."]}}